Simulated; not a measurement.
{"formula": "VRh5Ir6", "space_group": "Immm", "property": "optical response and colour of a metal", "method": {"name": "r²SCAN", "program": "dft", "known_error": "In our tests on 21 metals, its reflectance near 633 nm missed the measured one by 4 percentage points in the median, but by 19 to 28 in copper, TiN and AuAl₂, and in an earlier test by 38 in VN."}, "notes": ["The spectrum is that of independent particles, without local fields or spin–orbit coupling. The free electrons' damping isn't calculated, but taken as 0.1 eV. The transitions between bands are smeared by 0.1 eV, and their lifetimes, which would smooth peaks and dips, are left out.", "A reflectance is a flat surface's at normal incidence, and the colour is that of its mirror reflection in daylight. They and ε are means over polarisations. The film is free-standing and has that mean ε, and the sunlight is AM1.5G. The sphere is far smaller than the wavelength, and a value for a range is a mean over photon energy.", "The lowest plasmon is taken as the first energy at which ε₁ rises through zero with an ε₂ under 2, or under 5 if that zero is sharp."], "values": {"unscreened_plasma_energy_of_free_electrons_eV": 5.23, "least_unscreened_plasma_energy_over_polarisations_eV": 4.71, "polarisation_of_plasmon_and_onset": "along b", "lowest_plasmon_eV": null, "interband_onset_eV": null, "reflectance_percent": {"450 nm": 75, "550 nm": 77, "633 nm": 77, "650 nm": 77}, "permittivity_at_633_nm": {"ε1": -28, "ε2": 42}, "interband_ε2": {"0.5 eV": 278, "0.75 eV": 126, "1 eV": 83, "1.25 eV": 60, "1.5 eV": 52, "2 eV": 40, "3 eV": 19, "5 eV": 5.3}, "plasmonic_quality_−ε1/ε2_at_633_nm": 0.67, "colour_CIELAB": {"L*": 90, "a*": 0, "b*": 1, "C*": 1}, "sunlight_absorbed_by_an_opaque_piece_percent": 20, "daylight_through_a_10_nm_film_percent": 8, "width_of_hyperbolic_range_eV": 0.0, "absorption_of_a_small_sphere_in_water_um2_per_um3": {"400 to 700 nm": 6.6, "700 to 1350 nm": 1.8}, "mean_interband_ε2_from_800_to_2500_nm": 101}, "structure": {"cell": {"a": 3.815, "b": 7.634, "c": 11.429}, "sites": [["V", "2a", 0, 0, 0], ["Rh", "2d", 0.5, 0, 0.5], ["Rh", "4i", 0, 0, 0.336], ["Rh", "4j", 0.5, 0, 0.1624], ["Ir", "4h", 0, 0.2554, 0.5], ["Ir", "8l", 0, 0.2471, 0.1655]], "relaxed_in": "r²SCAN", "starting_structure": "a calculated one from the Alexandria database"}, "ground_state": {"method": "r²SCAN", "program": "dft", "energy_above_hull_meV_per_atom": 32, "magnetic_order": "none"}, "notes_on_the_results": {"notes": ["The free electrons' plasma energy is 5.23 eV (5.4 along a, 5.6 along b and 4.7 along c). The plasmon is given for light polarised along b, where the crystal conducts best. That polarisation's ε₁ first rises through zero at 9.15 eV, but with an ε₂ of 2.3 that is too damped to count as a plasmon. With such a loss a zero counts only if its width is under a fifth of its energy, and this one's width is 3.42 eV. That polarisation has no plasmon up to 24 eV.", "For light polarised along b, the ε₂ of the transitions between bands is already over 1 at 0.3 eV, the lowest energy that is looked at, so no onset is given.", "The absorption of a small sphere of it in water has no strong, clear peak between 0.5 and 5 eV, but rises to 53 μm² per μm³ by 5 eV. The sphere's plasmon needs ε₁ near −3.5 and a small ε₂."]}, "run_times": {"this_property": ["r²SCAN single point with independent-particle optics (12 atoms, 400 k-points, 100-point k-mesh for the optics, 214 bands, k·p interpolation between the k-points): 2.9 min on 4 vCPUs (AMD EPYC)."]}}